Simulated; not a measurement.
{"formula": "CuGa5", "space_group": "Cmmm", "property": "Bader charges", "method": {"name": "r²SCAN, with Bader's analysis of the density", "program": "our DFT code", "known_error": "In our tests on over 100 crystals, our DFT code's and VASP's mean charges of an element differed by 0.01 e in the median, and by about 0.3 e at most, in perchlorates, where our DFT code's match a calculation with all the electrons."}, "notes": ["Sites are numbered by element in the order of the structure's list, and are given only where an element's atoms differ by 0.05 e or more.", "A Bader charge is not an oxidation state: in a salt it's usually smaller, and in an alloy it also counts how the atoms share the space.", "Our own script averages the atoms' charges, and gives any maximum of the density on a bond between two like atoms of a non-metal or metalloid to those atoms.", "Electrons between the atoms, as in an electride, count as an atom's unless the density has a maximum there."], "caution": "The crystal's structure or ground state is in some doubt; see the notes after the results.", "structure": {"cell": {"a": 4.051, "b": 19.271, "c": 2.682}, "sites": [["Cu", "2a", 0, 0, 0], ["Ga", "2c", 0.5, 0, 0.5], ["Ga", "4i", 0, 0.3014, 0], ["Ga", "4j", 0, 0.1202, 0.5]], "relaxed_in": "r²SCAN", "starting_structure": "a calculated one from the Alexandria database"}, "values": {"mean_charges_e": {"Cu": -0.25, "Ga": 0.05}, "charges_of_unlike_sites_e": {"Ga1": 0.16, "Ga2": 0.01, "Ga3": 0.03}, "mean_basin_volumes_Å3": {"Cu": 13.3, "Ga": 18.3}}, "ground_state": {"method": "r²SCAN", "program": "our DFT code", "energy_above_hull_meV_per_atom": 132, "magnetic_order": "none"}, "notes_on_the_results": {"notes": ["The remaining notes are on the crystal's structure and ground state.", "The crystal's relaxation moved far from the starting structure.", "Another structure of this formula, one from Alexandria in space group I4/mcm, lies 58 meV per atom below the crystal."]}, "run_times": {"this_property": ["Our DFT code, r²SCAN single point with Bader charges (6 atoms, 880 k-points): 36 s on 4 vCPUs (Intel Xeon)."]}}